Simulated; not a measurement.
{"formula": "YAuSe2", "space_group": "P-42_1m", "property": "effective masses", "method": {"name": "r²SCAN without spin–orbit coupling or phonons, as the bare bands' conductivity masses, averaged over each edge's carriers at 300 K", "program": "The DFT code and BoltzTraP2 26.3.1"}, "notes": ["A carrier's mass is the harmonic mean over directions.", "The distance to the next band is the least at one k-point, among the states within 0.1 eV of the edge.", "Spin–orbit coupling on its heavy atoms can change the masses markedly.", "Spin–orbit coupling splits a degenerate valence top, and can make the holes' density-of-states mass lighter."], "caution": "Some of these results are doubtful; see the notes after them.", "structure": {"cell": {"a": 6.564, "c": 4.478}, "sites": [["Y", "2c", 0, 0.5, 0.1902], ["Au", "2a", 0, 0, 0], ["Se", "4e", 0.2003, 0.7003, 0.7112]], "relaxed_in": "r²SCAN", "starting_structure": "a calculated one from the Alexandria database"}, "values": {"electron_mass_mₑ": 0.24, "electron_masses_by_direction_mₑ": {"in the ab plane": 0.22, "along c": 0.3}, "electron_density_of_states_mass_mₑ": 0.23, "effective_density_of_conduction_states_at_300_K_per_cm3": 2.7e+18, "conduction_bottom_at": "Γ", "distance_to_the_next_conduction_band_eV": 1.29, "hole_mass_mₑ": 0.67, "hole_masses_by_direction_mₑ": {"in the ab plane": 0.72, "along c": 0.58}, "hole_density_of_states_mass_mₑ": 1.1, "effective_density_of_valence_states_at_300_K_per_cm3": 2.9e+19, "valence_top_at": "A", "distance_to_the_next_valence_band_eV": 0.0}, "ground_state": {"method": "r²SCAN", "program": "dft", "energy_above_hull_meV_per_atom": 93, "magnetic_order": "none"}, "notes_on_the_results": {"notes": ["Two bands meet at the valence top, to within 5 meV.", "HSE06 puts the valence top at Γ, so the holes' masses may differ from these.", "The gap of these bands, 0.67 eV, is well under HSE06's with spin–orbit coupling, 1.13, so a light band's mass is probably too light.", "The remaining notes are on the crystal's structure and ground state.", "Another structure of this formula, one built by analogy with a form of YAgSe₂, in space group Pnma, lies 37 meV per atom below the crystal.", "At its size, the gap in r²SCAN is typically 20 to 40% too narrow, by our tests, and can be under half the real one."], "on_the_method": {"known_error": "These bands' gap is far from HSE06's, which our tests don't cover, and a light band's mass can then be off by a factor of two or more."}}, "run_times": {"this_property": ["r²SCAN single point with band energies (8 atoms, 175 k-points, bands at 42 k-points): 18 s on 4 vCPUs (AMD EPYC).", "r²SCAN single point with band energies, 5 runs (8 atoms, 175 k-points): from 11 s (bands at 168 k-points) to 19 s (bands at 320 k-points) on 16 vCPUs (AMD EPYC), summing to 74 s.", "BoltzTraP2, band interpolation and Boltzmann transport (8 atoms, 4 bands, 619 irreducible k-points): 25 s on 4 vCPUs (AMD EPYC).", "Together these used 23 vCPU-minutes."]}}